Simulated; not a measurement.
{"formula": "Gd4TiO4Se4", "space_group": "C2/m", "property": "a calculation that gave no result", "of": {"calculation": "magnetocrystalline anisotropy", "settings": {"functional": "r2SCAN", "self-consistent": true}}, "method": {"name": "magnetocrystalline anisotropy, for the crystal as relaxed in r²SCAN", "program": "dft"}, "notes": ["The remaining notes are on the crystal's structure and ground state.", "r²SCAN can choose the wrong magnetic order, or give one to a crystal that really has none."], "caution": "The crystal's structure or ground state is in some doubt; see the notes after the results.", "structure": {"cell": {"a": 15.881, "b": 3.761, "c": 9.699, "beta": 117.85}, "sites": [["Gd", "4i", 0.2233, 0, 0.3258], ["Gd", "4i", 0.475, 0, 0.6689], ["Ti", "2a", 0, 0, 0], ["O", "4i", 0.0517, 0, 0.2204], ["O", "4i", 0.3172, 0, 0.5901], ["Se", "4i", 0.116, 0, 0.6322], ["Se", "4i", 0.3793, 0, 0.984]], "relaxed_in": "r²SCAN", "starting_structure": "a measured one from the Crystallography Open Database"}, "ground_state": {"method": "r²SCAN", "program": "dft", "energy_above_hull_meV_per_atom": 0, "magnetic_order": "antiferromagnetic", "kind_of_order_is_decided_in_this_method": false}, "notes_on_the_results": {"notes": ["The anisotropy is not settled, since the spins' response to spin–orbit coupling comes out unstable. An unstable response may be the method's fault, or the calculated collinear order may be no minimum.", "The remaining notes are on the crystal's structure and ground state.", "The magnetic order is undecided, since the lowest states are too close to rank with confidence.", "At its size, the gap in r²SCAN is typically 20 to 40% too narrow, by our tests, and can be under half the real one."]}, "run_times": {"this_calculation": ["r²SCAN single point with force-theorem magnetic anisotropy, stopped by an error, 3 runs (26 atoms, 36 k-points, spin-polarised): 2.1 to 3.5 min each on 16 vCPUs (AMD EPYC), summing to 8.1 min."]}}